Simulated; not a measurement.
{"formula": "La2CuO4", "space_group": "I4/mmm", "property": "magnetic ground state among collinear orders", "method": {"name": "r²SCAN", "program": "dft", "known_error": "On insulators without a U in our tests, it told rightly whether a magnet has a net moment or is an antiferromagnet in 124 of 135, missed measured ordered moments by 0.4 μB on average, and gave an order to 9 of 22 that really have none. Its competing phases and elements may have used one too. Put on one zero, their energies agreed within 0.13 meV per atom in nine of ten, but about one magnetic run in fifty ended in another state."}, "notes": ["The moments are spins alone, and a site's is that within a sphere whose radius is about 0.4 of its atom's shortest bond.", "A measured crystal that otherwise matches it is reported with a distortion to a lower symmetry, which the calculated one lacks."], "caution": "Some of these results are doubtful; see the notes after them.", "values": {"magnetic_order": "antiferromagnetic", "kind_of_order_is_decided_in_this_method": true, "net_moment_μB_per_formula_unit": 0.0, "site_moments_μB": {"Cu": [0.5, -0.5]}, "list_of_orders": [{"order": "the ground state's order (spins opposed in all of the Cu–Cu pairs at 3.78 Å and half at 7.12 Å)", "energy_meV_per_magnetic_atom": -91}, {"order": "spins opposed in none of the Cu–Cu pairs at 3.78 Å and all at 7.12 Å (0.2 μB on Cu)", "energy_meV_per_magnetic_atom": -0.2}, {"order": "parallel spins (0.1 μB on Cu)", "energy_meV_per_magnetic_atom": 0}, {"order": "no moments", "energy_meV_per_magnetic_atom": 4.0}]}, "structure": {"cell": {"a": 3.783, "c": 13.182}, "sites": [["La", "4e", 0, 0, 0.3613], ["Cu", "2a", 0, 0, 0], ["O", "4c", 0, 0.5, 0], ["O", "4e", 0, 0, 0.1847]], "relaxed_in": "r²SCAN", "starting_structure": "a calculated one from the Materials Project"}, "measured": ["The measured magnetic order is antiferromagnetic, by neutron diffraction, on a powder, for the crystal whose published structure has space group Cmce (quoted by Tranquada, arXiv:cond-mat/0512115, 2005).", "The measured ordered moment of its Cu atoms is 0.6 μB, at a low temperature, by neutron diffraction, on a single crystal, for the crystal whose published structure has space group Cmce (quoted by Tranquada, arXiv:cond-mat/0512115, 2005).", "A real order can be non-collinear, or repeat over a longer distance than any of the few arrangements that are calculated.", "An ordered moment that is measured by neutrons includes the orbital part, and in an antiferromagnet is lowered by zero-point fluctuations of the spins, while a calculated one is the spin within a sphere."], "ground_state": {"method": "r²SCAN", "program": "dft", "energy_above_hull_meV_per_atom": 29}, "notes_on_the_results": {"notes": ["By their coarse meshes of k-points, the list's energies can be several meV off.", "The crystal lies 29 meV per atom above another structure of this formula, one from the Materials Project in space group I4/mmm too but with its atoms arranged differently.", "Spins are opposed in all of the Cu–Cu pairs at 3.78 Å and in none at 5.35 Å. The spins form alternating (110) layers, 2.7 Å apart. The pairs that O bridges at over 140° are Cu–O–Cu at 3.78 Å (180°), all opposed.", "This is the lowest state found from five collinear starts. The list's distances and energies, per Cu, are from rougher runs with fewer k-points, on the structure relaxed from parallel spins. With the two compared states relaxed and with the full k-points, this state lies 94 meV per Cu below parallel spins. In the list, the states at −0.2, 0 and +4.0 are metals.", "Without a U, the gap in r²SCAN of a compound with moments on an open d shell can be several times too narrow."]}}